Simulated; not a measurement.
{"formula": "ZnAl2O4", "space_group": "Fd-3m", "property": "large polarons", "method": {"name": "r²SCAN, by Fröhlich's model and Feynman's solution of it, from the band masses, the Born charges and the vibrations at Γ", "program": "dft", "known_error": "In our tests on six simple semiconductors and halides, the electrons' coupling lay within 20% of the value that follows from measurements in five (listed by Devreese, arXiv:cond-mat/0004497) and was half of it in CuCl (whose measured phonon we took from memory), and holes, edges of d or f bands and compounds of Pb, Bi or Po weren't tested."}, "notes": ["Masses are in electron masses, at the polar phonons' energy from each band edge, and α is the Fröhlich coupling. The model leaves out short-range forces, which can trap a carrier whatever its α.", "The remaining notes are on the crystal's structure and ground state.", "The gap in r²SCAN is typically 20 to 30% too narrow, by our tests."], "caution": "Some of these results are doubtful; see the notes after them.", "values": {"electron_frohlich_coupling": 1.45, "electron_polaron_binding_meV": 138, "electron_polaron_mass_m_e": 0.49, "hole_frohlich_coupling": 3.55, "hole_polaron_binding_meV": 348, "hole_polaron_mass_m_e": 5.4, "mean_longitudinal_polar_phonon_meV": 93}, "structure": {"origin_choice": 2, "cell": {"a": 8.079}, "sites": [["Zn", "8a", 0.125, 0.125, 0.125], ["Al", "16d", 0.5, 0.5, 0.5], ["O", "32e", 0.2641, 0.2641, 0.2641]], "relaxed_in": "r²SCAN", "starting_structure": "a measured one from the Crystallography Open Database"}, "ground_state": {"method": "r²SCAN", "program": "dft", "energy_above_hull_meV_per_atom": 0, "magnetic_order": "none"}, "notes_on_the_results": {"notes": ["ε∞ is 3.22 and ε₀ is 8.61, and 1/ε∞ − 1/ε₀, as a mean over directions, is 0.194. The longitudinal polar modes that screen most lie between 76 and 103 meV.", "Electrons, at Γ: the conductivity mass is 0.38, and α uses ⟨√m⟩² = 0.38. Summed over the polar modes, α is 1.45, and with a mean phonon of 93 meV the length √(ħ/2mω) is 10.4 Å. The polaron is bound by 138 meV, and its mass is 0.49.", "Holes, at Γ: the conductivity mass is 2.2, and α uses ⟨√m⟩² = 2.2, over 3 bands. Summed over the polar modes, α is 3.55, and with a mean phonon of 93 meV the length √(ħ/2mω) is 4.3 Å. The polaron is bound by 348 meV, and its mass is 5.4. The bands' mixing, which is left out, would make the polaron heavier. By direction and band, the masses run from about 0.36 to 12 or more, so one mass stands for them only roughly. So heavy a carrier, with so short a length, may really be a small polaron, which this model doesn't describe."]}, "run_times": {"this_property": ["r²SCAN DFPT Γ-point phonons, permittivity and Born charges with their ground state (14 atoms, 4×4×4 k-mesh, 4×4×4 k-mesh for the field's response in a reduced basis): 3.4 min on 4 vCPUs (AMD EPYC).", "r²SCAN single point with band energies (14 atoms, 4×4×4 k-mesh, bands at 49 k-points): 7 s on 4 vCPUs (Intel Xeon).", "Together these used 14 vCPU-minutes."]}}